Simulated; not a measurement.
{"formula": "TiCuGaSi", "space_group": "P4/nmm", "property": "relaxed structure and formation energy", "method": {"name": "r²SCAN", "program": "dft", "known_error": "On alloys and other crystals with few anions or none in our tests, it missed measured formation enthalpies by 0.05 eV per atom and volumes by 1.5% on average. Its competing phases and elements may have used any of our builds. Put on one zero, their energies agreed within 0.13 meV per atom in nine of ten, but about one magnetic run in fifty ended in another state."}, "notes": ["A learned potential took the relaxation's first steps, and DFT finished it. No distortion of lower symmetry was looked for, except any that an order of spins or orbitals brings, so the crystal may be unstable against one.", "The hull is built from a list of measured and predicted phases of these elements, in the same method. Most of those were relaxed by a learned potential and then loosely by DFT, which in a few left the potential's cell as it was.", "In our tests the cohesive energies of 22 transition metals missed by 0.4 eV per atom on average, and a compound carries its elements' errors in proportion.", "The states at the Fermi level are averaged over about 0.1 eV.", "Our list of phases has no other structure of this formula, so none was compared."], "structure": {"origin_choice": 2, "cell": {"a": 3.653, "c": 8.491}, "sites": [["Ti", "2c", 0.25, 0.25, 0.2479], ["Cu", "2a", 0.75, 0.25, 0], ["Ga", "2b", 0.75, 0.25, 0.5], ["Si", "2c", 0.25, 0.25, 0.8077]], "relaxed_in": "r²SCAN", "before_relaxation": {"source": "a calculated one from the Alexandria database", "space_group": "P4/nmm", "origin_choice": 2, "cell": {"a": 3.687, "c": 8.516}, "sites": [["Ti", "2c", 0.25, 0.25, 0.2475], ["Cu", "2a", 0.75, 0.25, 0], ["Ga", "2b", 0.75, 0.25, 0.5], ["Si", "2c", 0.25, 0.25, 0.8048]]}}, "values": {"formation_energy_eV_per_atom": -0.376, "energy_above_hull_meV_per_atom": 80, "cohesive_energy_eV_per_atom": 4.4, "band_gap_eV": 0.0, "states_at_fermi_level_per_eV_per_atom": 0.53, "unenhanced_sommerfeld_coefficient_mJ_per_K2_per_mol_of_atoms": 1.26, "density_g_per_cm3": 6.13, "volume_Å3_per_atom": 14.16, "magnetic_order": "none", "dimensions_of_bonding": 3, "is_polar": false, "nearest_neighbours_Å": {"Cu–Si": 2.45, "Ga–Ga": 2.58, "Ti–Si": 2.63}, "neighbours": {"Ti": "4 Si at 2.63 Å, 4 Cu at 2.79 Å and 4 Ga at 2.81 Å [distorted cuboctahedron]", "Cu": "4 Si at 2.45 Å, 4 Cu at 2.58 Å and 4 Ti at 2.79 Å [cuboctahedron]", "Ga": "4 Ga at 2.58 Å, 4 Ti at 2.81 Å and 4 Si at 3.19 Å", "Si": "4 Cu at 2.45 Å, 4 Ti at 2.63 Å and 4 Ga at 3.19 Å"}, "shortest_distances_of_other_pairs_Å": {"Ti–Ti": 3.65, "Si–Si": 3.65}, "lowest_mixture_of_other_formulas": [{"formula": "CuGa", "space_group": "C2/m", "share_of_atoms": 0.5, "formation_energy_eV_per_atom": -0.116, "structure_is_from": "our own calculations"}, {"formula": "TiSi", "space_group": "Pnma", "share_of_atoms": 0.5, "formation_energy_eV_per_atom": -0.796, "structure_is_from": "the Materials Project"}], "energy_above_that_mixture_meV_per_atom": 80}, "notes_on_the_results": {"notes": ["The formation energy is relative to ω-Ti (lower in r²SCAN than its usual form), fcc Cu, α-Ga and diamond Si.", "No lower state came from starting with parallel or opposed spins."]}, "run_times": {"relaxation_and_ground_state": ["The learned potential PET-MAD, first guess at the structure, which DFT may not use (8 atoms): 12 s on 4 vCPUs (AMD EPYC).", "r²SCAN single point, 12 runs: from 6 s (8 atoms, 294 k-points, light settings) to 25 s (16 atoms, 196 k-points, spin-polarised, light settings) on 4 vCPUs, summing to 2.3 min.", "r²SCAN single point, 2 runs (16 atoms, spin-polarised, light settings): 12 s (150 k-points) and 29 s (192 k-points) on 16 vCPUs (Intel Xeon).", "r²SCAN relaxation (8 atoms, 294 k-points, 5 steps): 12 s on 4 vCPUs (Intel Xeon).", "r²SCAN relaxation (8 atoms, 768 k-points, 5 steps): 9 s on 16 vCPUs (Intel Xeon).", "r²SCAN single point with band energies (8 atoms, 384 k-points, bands at 198 k-points): 11 s on 4 vCPUs (AMD EPYC).", "Together these used 25 vCPU-minutes."]}}